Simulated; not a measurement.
{"formula": "GdN", "space_group": "Fm-3m", "property": "orbital make-up of the electronic states", "method": {"name": "r²SCAN, with Löwdin's projections of the states", "program": "our DFT code", "known_error": "In our tests on 61 crystals, our DFT code and VASP agreed within 0.05 eV on a centre and 1 point on a share nine times in ten, but another choice of orbitals often changes a share by 10 to 60% of itself, and typically moves a centre by 0.1 eV, or by 0.3 for an early metal's d and 0.7 for a metal's p."}, "notes": ["Our DFT code projects the states on free atoms' orbitals, made orthogonal by Löwdin's method, and our own script averages over energy, so counts and shares are approximate.", "A shell's centre is the mean energy of the middle 80% of its filled states, over all its element's atoms, and its marks are the means around their 10% and 90% points. Its count includes its share of the bonds, so a formally empty shell has one too.", "What a shell has below the lowest energy that is counted, as in the 2s bands of N, O and F, is left out, so its count can be short.", "r²SCAN puts Gd's filled 4f states about 3 eV too high, and its empty ones too low.", "Energies are from the Fermi level, and states are counted down to −12 eV. A shell may have gaps between its marks, so its centre is a mean and needn't be a level. Weight in a distant band can pull a mark far out, and the centre too.", "Densities of states are of both spins, and are converged to about 5%, except beside narrow peaks and in dips. Those at the Fermi level are averaged over about 0.1 eV, so beside a steep edge they take in its tail.", "The rest of the states lies in shells that aren't named, such as most elements' outer s, or in no orbital, as between the atoms. Most metals' empty p shells aren't projected on, so their neighbours' counts and shares take in part of that weight.", "The d shell of Gd is wide enough to take in part of the neighbours' states, so its weight in the filled states and at the Fermi level can be too high.", "These states are calculated without spin–orbit coupling, which would split Gd 4f.", "The remaining notes are on the crystal's structure and ground state.", "r²SCAN can choose the wrong magnetic order in a metal."], "caution": "The crystal's structure or ground state is in some doubt; see the notes after the results.", "values": {"filled_shells": {"Gd 5d": {"electrons_per_atom": 1.4, "centre_eV": -2.26, "lower_mark_eV": -3.6, "upper_mark_eV": -1.3}, "Gd 4f": {"electrons_per_atom": 7.0, "centre_eV": -3.79, "lower_mark_eV": -4.0, "upper_mark_eV": -3.5}, "N 2p": {"electrons_per_atom": 4.1, "centre_eV": -2.1, "lower_mark_eV": -3.5, "upper_mark_eV": -1.2}}, "states_at_the_fermi_level_per_eV_per_atom": 0.029, "mean_states_per_eV_per_atom_in_ranges_from_the_fermi_level": {"−1.5 to 0 eV": 0.41, "−0.3 to 0 eV": 0.035, "0 to 0.3 eV": 0.021, "0 to 1.5 eV": 0.082}, "shares_at_the_fermi_level_percent": {"N 2p": 65, "Gd 5d": 27, "Gd 4f": 6, "the rest": 2}, "states_at_the_fermi_level_per_eV_per_atom_of_its_element": {"Gd 5d": 0.016, "Gd 4f": 0.003, "N 2p": 0.038}}, "structure": {"cell": {"a": 4.974}, "sites": [["Gd", "4a", 0, 0, 0], ["N", "4b", 0.5, 0.5, 0.5]], "relaxed_in": "r²SCAN", "starting_structure": "a measured one from the Crystallography Open Database"}, "ground_state": {"method": "r²SCAN", "program": "our DFT code", "energy_above_hull_meV_per_atom": 0, "magnetic_order": "ferromagnetic"}, "notes_on_the_results": {"notes": ["Within 1.5 eV of the Fermi level the density of states, per eV and atom and averaged over about 0.1 eV, is highest (1.53) at the lower end of that range. Within 1.5 eV of the Fermi level it is lowest (0.020) at +0.15 eV.", "The remaining notes are on the crystal's structure and ground state.", "The gap depends on the magnetic order: on the k-points of the final runs in r²SCAN, an order with opposed spins at +10.4 meV per Gd has a gap of about 0.4 eV, where the given order has none.", "The ground state's bands, in r²SCAN, touch or overlap only slightly, and that functional can close a real gap."]}, "run_times": {"this_property": ["Our DFT code, r²SCAN single point with density of states (2 atoms, 12×12×12 k-mesh, 23×23×23 k-mesh for the density of states, spin-polarised): 11 s on 4 vCPUs (AMD EPYC)."]}}